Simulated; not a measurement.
{"title": "A matched pair for the selective deposition of Mo: Mo(CO)₆, with no inhibitor, on Mo(110) and on chlorinated cristobalite", "precursor": "Mo(CO)₆ [hexacarbonylmolybdenum]", "co-reactant": "H₂ [hydrogen]", "series": ["Selective deposition: each precursor, with no inhibitor, on two surfaces. The first is bare Mo(110), and the second is α-cristobalite SiO₂(101) with 4.9 Cl per nm²", "Selective deposition: Mo(CO)₆ [hexacarbonylmolybdenum], with no inhibitor, on two surfaces. The first is bare Mo(110), and the second is each member in turn"], "method": "Plane-wave PAW DFT, on periodic slabs. Learned potentials quenched any glass and proposed the poses and paths, and r²SCAN+rVV10 refined the lowest, so it gives the structures, bond lengths and charges. The other functionals' energies are single points on those structures, with hybrids only where the slab has a gap. A lower pose or path may exist, and only a few sorts of first reaction were searched.", "known_errors": "Such calculations failed our test of whether they predict a measured selectivity. A kinetic rule, which we fixed beforehand, turned their energies into a call of growth on one surface, on the other, or with no selectivity. It was right for 22 of 50 published cases (44%), where always saying “no selectivity” is right for 25. Of the 25 selective cases it got 6 and had 3 backwards, and it called 9 of the other 25 selective. Where all the functionals agreed it was right for 19 of 38. On 24 further cases it got 11, as does that same guess. This tests the slabs, the energies and that rule together, and says nothing of any one energy's accuracy. The simpler comparisons of rates that are given here weren't tested themselves, and neither they nor the methods' agreement should be read as a forecast of whether or where a film grows. Each surface is one small, ideal patch, which is taken to stay as it is. A rate is that of the most reactive site that was found, however scarce, so a face with few such sites can seem as reactive as one with many. Steps, grain boundaries, dirt, later reactions, the precursor's decomposition in the gas and the growth of nuclei are left out, so a ratio of first steps' rates isn't a film's selectivity. This method's transition states missed our check against measurements: r²SCAN+rVV10 put 18 of 19, mostly of small molecules on silicon and metals, lower against the gas than experiments do, and was off by 0.38 eV on average (76% of their mean size, or 3.7 decades in a rate at 250 °C), and rev-vdW-DF2 by 0.30 eV (59%). A second check judged r²SCAN+rVV10's mean errors by pass marks that we fixed beforehand. Its measurements are mostly of small molecules, and its desorptions mostly of weakly bound ones, near 200 K. The 55 free-energy barriers to desorption from metals were 22% off, mostly too high, which passes, but is no better than guessing one value for all (rev-vdW-DF2 was 30% off, mostly too low, and misses). Without Au and Ag r²SCAN+rVV10's error is 32%, which would miss. The 31 on bare oxides and graphite were 18% off, which passes (rev-vdW-DF2 was 29% off, and misses). The 20 prefactors of desorption were 1.5 decades off, mostly too high, which only just passes, but is no better than guessing one value for all. The 16 free-energy barriers to a first reaction on metals were 26% off, mostly too low, which misses (rev-vdW-DF2 was 26% off, mostly too low, and misses). The 14 free-energy barriers to a layer's decomposition on metals were 51% off, mostly too high, which misses, and is no better than guessing one value for all (rev-vdW-DF2 was 50% off, and misses). The worst was four times too high, in a perfect layer that left its fragments no free site, and 3 more layers gave no value. The 10 chances that a precursor reacts at a collision were 4.2 decades off, too high in 8, which misses, and is no better than guessing one value for all (rev-vdW-DF2 was 4.0 decades off, too high in 8, and misses). About half of those references are our estimates from the dose that saturates a face, whereas the calculation is for its best site. The 12 chances that H₂ or CH₄ reacts at a collision with a metal were 1.6 decades off, too high in 12, which passes (rev-vdW-DF2 was 1.0 decades off, too high in 10, and passes). The 43 full layers' densities were 27% off, which misses. On metals the outcome was right for 42 of 43 molecules that react on heating, and 18 of 27 that leave whole, which misses. Another 5 of its slowest cases hadn't ended. No rate was checked for a precursor of Mo, Ru or Hf, on a native oxide, or for any precursor on a layer.", "definitions": "Energies are electronic ones, in eV, with no zero-point term. A binding energy, a top and a reaction energy count from the surface and the molecule apart, and are negative where they lie lower. A reaction's top is its highest saddle, or what stands in for one, and its products may lie higher still. Its barrier is that top above the whole molecule's bound state, as it's given. No barrier was searched between that state and the gas or a path's start, so the desorption barrier is taken as the binding's size. A reaction's values are those of the site where its path was followed, and its product may lie lower at another. A table of the fastest reaction's rates takes each method's own fastest at each temperature. A star marks what is bound to the surface, and ·H a molecule or ligand that has taken up a hydrogen.", "rates": {"about": "Rates are by transition-state theory, from each named method's energies on r²SCAN+rVV10's structures, with a value for each temperature. The spread is the range of the methods' logarithms. rev-vdW-DF2 and optB88-vdW are close kin, so their agreement shows little. Gases are ideal, with their translation, rigid rotation, symmetry number and spin. Calculated vibrations are r²SCAN+rVV10's harmonic ones, of the whole molecule and of the surface's light atoms that it engages. A small imaginary one counts as real, and any under 50 cm⁻¹ is raised to that. Every site is taken to cover 0.2 nm², to match the calculated one, to ignore its neighbours and to trap each molecule that strikes it while it's empty. Desorption follows from that by detailed balance. “At once” marks a constant over kT/h, about 10¹³ s⁻¹, where this theory fails and no spread is given. A reaction's rate is how fast an unreacted site is converted for good, if that were its only reaction. A product can fall back until its by-product leaves, or until a further step uses it up, which is assumed to take a second. Only the time that a site spends unreacted is counted, so a rate can exceed that step's. An H atom that splits off an arriving molecule on a metal is assumed not to return. The rate includes the wait for a molecule, so it can't exceed the collisions, and methods that all reach that limit may still differ on the barrier. Tunnelling, other conformers and a weakly bound molecule's free gliding are left out, so the spread isn't the whole error. These are single steps on an ideal face, and not rates of growth.", "celsius": [150, 250, 350], "pressures_Pa": {"precursor": 10, "co-reactant": 100}}, "surfaces": {"Mo(110)": {"is": "bare Mo(110)", "work_function_eV": {"r²SCAN+rVV10": 4.74}}, "chlorinated cristobalite": {"is": "α-cristobalite SiO₂(101) with 4.9 Cl per nm²", "slab's_band_edges_from_the_vacuum_eV": {"r²SCAN+rVV10": {"highest_filled": -8.57, "lowest_empty": -1.79}, "HSE06-D3(BJ)": {"highest_filled": -9.26, "lowest_empty": -1.52}}}}, "precursor_on_the_clean_surfaces": {"Mo(110)": {"cell": "1.12 nm², 64 atoms before the gas, 3×3 k-points and 540 eV", "doubts": ["Some of these results are doubtful; see the notes after them."], "whole_molecule": {"held_by": "9 bonds between its C and the face's Mo, 4 bonds between its Mo and the face's Mo and 5 bonds between its O and the face's Mo", "shortest_distances_Å": {"its C to the face's Mo": 2.02, "its Mo to the face's Mo": 2.69, "its O to the face's Mo": 2.12}, "its_most_stretched_bond": "Mo–C, by 22%", "bader_charge_of_the_bound_molecule_e": -3.18, "binding_energy_eV": {"r²SCAN+rVV10": -5.35, "rev-vdW-DF2": -4.77, "optB88-vdW": -4.51, "spread": "0.84 eV (16%)"}, "vibrations": "calculated", "desorption": {"log10_prefactor_per_second_at_250_C": 20.0, "log10_rate_constant_per_second": {"r²SCAN+rVV10": [-44.3, -32.0, -23.7], "rev-vdW-DF2": [-37.4, -26.4, -19.0], "optB88-vdW": [-34.3, -23.9, -16.9], "spread": [10.0, 8.1, 6.8]}}}, "fastest_reaction_by_r²SCAN+rVV10_at_250_C": {"equation": "Mo(CO)₆ → Mo(CO)₅* + CO*", "doubts": ["Some of these results are doubtful; see the notes after them."], "sort": "scission of its Mo–CO bond", "lengths_at_its_top_Å": {"Mo–C, parting": 2.7}, "bader_charge_of_the_gas's_atoms_at_its_end_e": -3.06, "barrier_eV": {"r²SCAN+rVV10": 0.04, "rev-vdW-DF2": 0.15, "optB88-vdW": 0.19, "spread": "0.15 eV"}, "top_eV": {"r²SCAN+rVV10": -5.31, "rev-vdW-DF2": -4.62, "optB88-vdW": -4.32, "spread": "0.99 eV (19%)"}, "reaction_energy_eV": {"r²SCAN+rVV10": -5.92, "rev-vdW-DF2": -5.3, "optB88-vdW": -5.03, "spread": "0.89 eV (15%)"}, "vibrations": "calculated", "log10_prefactor_per_second_at_250_C": 12.5, "notes_on_the_results": {"doubts": ["One of its bonds parts where no saddle was located, so its saddle is that of another stage.", "Its reaction energy is that of a lower form of the product, to which no way was calculated."]}}, "log10_rate_of_the_fastest_reaction_per_site_per_second": {"r²SCAN+rVV10": [4.2, 4.1, 4.1], "rev-vdW-DF2": [4.2, 4.1, 4.1], "optB88-vdW": [4.2, 4.1, 4.1], "spread": [0.0, 0.0, 0.0]}, "notes_on_the_results": {"doubts": ["The bound molecule has a bond far longer than in the gas (Mo–C, by 22%), so it's only loosely called whole."]}}, "chlorinated cristobalite": {"cell": "1.63 nm², 104 atoms before the gas, 1×1 k-points and 540 eV", "whole_molecule": {"held_by": "no bond or hydrogen bond, going by distances", "shortest_distances_Å": {"its O to the face's Cl": 3.16}, "bader_charge_of_the_bound_molecule_e": -0.02, "binding_energy_eV": {"r²SCAN+rVV10": -0.47, "rev-vdW-DF2": -0.37, "optB88-vdW": -0.6, "HSE06-D3(BJ)": -0.54, "ωB97M-V": -0.52, "spread": "0.23 eV (49%)"}, "vibrations": "calculated", "desorption": {"log10_rate_constant_per_second": {"r²SCAN+rVV10": [12.5, "at once", "at once"], "rev-vdW-DF2": ["at once", "at once", "at once"], "optB88-vdW": [11.0, 12.1, 12.9], "HSE06-D3(BJ)": [11.8, 12.8, "at once"], "ωB97M-V": [12.0, 12.9, "at once"]}}}, "fastest_reaction_by_r²SCAN+rVV10_at_250_C": {"equation": "Mo(CO)₆ → Mo(CO)₅* + CO", "sort": "loss of its CO to the gas", "lengths_at_its_top_Å": {"Mo–C, parting": 3.18, "Mo–Cl, forming": 3.18}, "barrier_eV": {"r²SCAN+rVV10": 1.51, "rev-vdW-DF2": 1.5, "optB88-vdW": 1.45, "HSE06-D3(BJ)": 1.48, "ωB97M-V": 1.38, "spread": "0.13 eV (9%)"}, "top_eV": {"r²SCAN+rVV10": 1.04, "rev-vdW-DF2": 1.14, "optB88-vdW": 0.85, "HSE06-D3(BJ)": 0.94, "ωB97M-V": 0.86, "spread": "0.29 eV (28%)"}, "reaction_energy_with_the_by_product_in_the_gas_eV": {"r²SCAN+rVV10": 1.0, "rev-vdW-DF2": 1.08, "optB88-vdW": 0.87, "HSE06-D3(BJ)": 0.9, "ωB97M-V": 0.78, "spread": "0.30 eV (30%)"}, "desorption_barrier_of_the_by_product_eV": {"r²SCAN+rVV10": 0.18, "rev-vdW-DF2": 0.13, "optB88-vdW": 0.22, "HSE06-D3(BJ)": 0.18, "ωB97M-V": 0.19, "spread": "0.09 eV (50%)"}, "vibrations": "calculated", "log10_prefactor_per_second_at_250_C": 14.0}, "log10_rate_of_the_fastest_reaction_per_site_per_second": {"r²SCAN+rVV10": [-12.2, -9.7, -7.9], "rev-vdW-DF2": [-13.4, -10.6, -8.7], "optB88-vdW": [-9.9, -7.8, -6.4], "HSE06-D3(BJ)": [-11.1, -8.8, -7.2], "ωB97M-V": [-10.1, -8.0, -6.5], "spread": [3.5, 2.8, 2.3]}}}, "co_reactant_on_the_clean_surface": {"Mo(110)": {"cell": "1.12 nm², 64 atoms before the gas, 3×3 k-points and 510 eV", "whole_molecule": {"held_by": "2 bonds between its H and the face's Mo", "shortest_distances_Å": {"its H to the face's Mo": 1.88}, "its_most_stretched_bond": "H–H, by 17%", "bader_charge_of_the_bound_molecule_e": -0.17, "binding_energy_eV": {"r²SCAN+rVV10": -0.5, "rev-vdW-DF2": -0.4, "optB88-vdW": -0.35, "spread": "0.15 eV (30%)"}, "vibrations": "calculated", "desorption": {"log10_prefactor_per_second_at_250_C": 14.5, "log10_rate_constant_per_second": {"r²SCAN+rVV10": [9.2, 10.2, 10.9], "rev-vdW-DF2": [10.3, 11.1, 11.7], "optB88-vdW": [10.9, 11.6, 12.1], "spread": [1.7, 1.4, 1.2]}}}, "fastest_reaction_by_r²SCAN+rVV10_at_250_C": {"equation": "H₂ → H* + H*", "sort": "scission of its H–H bond", "lengths_at_its_top_Å": {"H–H, parting": 1.06}, "bader_charge_of_the_gas's_atoms_at_its_end_e": -0.98, "barrier_eV": {"r²SCAN+rVV10": 0.05, "rev-vdW-DF2": 0.07, "optB88-vdW": 0.08, "spread": "0.03 eV"}, "top_eV": {"r²SCAN+rVV10": -0.45, "rev-vdW-DF2": -0.34, "optB88-vdW": -0.27, "spread": "0.18 eV (40%)"}, "reaction_energy_eV": {"r²SCAN+rVV10": -1.62, "rev-vdW-DF2": -1.41, "optB88-vdW": -1.33, "spread": "0.29 eV (18%)"}, "vibrations": "calculated"}, "log10_rate_of_the_fastest_reaction_per_site_per_second": {"r²SCAN+rVV10": [6.3, 6.2, 6.2], "rev-vdW-DF2": [6.3, 6.2, 6.1], "optB88-vdW": [6.2, 6.2, 6.1], "spread": [0.1, 0.0, 0.1]}}}, "comparison": {"about": "These are calculated steps on ideal slabs, and no forecast of whether or where a film grows, even where the methods agree. A rule that we built on such steps called 22 of 50 published cases of selective deposition rightly (44%), where always saying “no selectivity” gets 25. What follows comes from the same states as the rates above. The precursor's uptake is how often an empty site gains it for at least a second. Where the bound molecule stays that long, every collision is assumed to count, less any that a calculated saddle before that state turns back. Otherwise it's the collisions times the chance of its likeliest reaction that leaves its central atom there. It has a range where a product can fall back or carry that atom off, or where the whole molecule, if it ignored its neighbours, would fill most sites but leaves within a second, as the further step that uses that state up takes a second or no time. Where r²SCAN+rVV10 has a by-product leave within that second, its calculated exit is the further step, and gives no range.", "log10_of_the_precursor's_uptake_on_Mo(110)_over_that_on_chlorinated cristobalite": {"r²SCAN+rVV10": [16.4, 13.8, 12.0], "rev-vdW-DF2": [17.6, 14.8, 12.8], "optB88-vdW": [14.1, 12.0, 10.5], "spread": [3.5, 2.8, 2.3]}, "at_250_C": "By r²SCAN+rVV10, on Mo(110) the precursor binds by 5.4 eV and stays, and is assumed to be taken up at every collision, which is an upper limit, as any barrier on its way in is left out. On Mo(110) its bound state already has a bond far longer than in the gas, and so is partly reacted. On chlorinated cristobalite the precursor is taken up by reacting (Mo(CO)₆ → Mo(CO)₅* + CO), at about 10^-10 s⁻¹. Its calculated uptake is at least tenfold faster on Mo(110) by all 3 methods."}, "run_times": {"about": "Measured hours of all the calculations that this pair draws on, most of which other records share. A card is a GPU.", "programs": ["dft", "dft", "PET-MAD-S 1.6.0", "dft-python", "simple-dftd3 1.7"], "r²SCAN+rVV10": {"core_hours": 216.75}, "rev-vdW-DF2": {"core_hours": 17.21}, "optB88-vdW": {"core_hours": 15.64}, "HSE06-D3(BJ)": {"core_hours": 8.22}, "ωB97M-V": {"core_hours": 51.16, "card_hours": 0.01}, "searches, and other runs": {"core_hours": 71.68, "card_hours": 0.04}}}